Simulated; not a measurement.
{"formula": "Na5At4Cl", "space_group": "I4/mmm", "property": "refractive index and optical absorption", "method": {"name": "r²SCAN with spin–orbit coupling, by independent particles, with the shift that would give HSE06's gap without the coupling, and without excitons, local fields or phonons", "program": "dft", "known_error": "In our tests it missed 15 measured gaps of compounds of Tl, Pb or Bi by 0.4 eV on average, mostly too low, and eight refractive indices were 4% too high."}, "notes": ["Each transition is smeared by 0.1 eV, which limits how well an onset is placed.", "The onsets rest on HSE06's gap, which is too narrow in such halides, and leave out excitons, which lower a real edge and so take back part of that error. In our tests on five, that gap lay from 1.5 eV under the measured edge of absorption to 0.3 above it.", "The remaining notes are on the crystal's structure and ground state.", "Nearly all the compounds of At from which the hull is built are copies of like elements' compounds, so a missing competing phase is likelier than usual.", "Spin–orbit coupling, left out unless a result names it, is strong in At. In our r²SCAN tests it raised four astatides' formation energies by 0.2 eV per At atom, lowered KAtF₄'s by as much, and narrowed the astatides' gaps by up to 0.9 eV.", "The gap in r²SCAN+rVV10 is typically 20 to 30% too narrow, by our tests.", "With spin–orbit coupling a gap in r²SCAN+rVV10 is usually too narrow, so it needn't be nearer the real one than the gap without."], "values": {"refractive_index_at_long_wavelengths": 1.95, "electronic_permittivity": 3.8, "refractive_index_at_589_nm": 2.05, "refractive_index_at_589_nm_by_polarisation": {"across c": 2.05, "along c": 2.04}, "birefringence_at_long_wavelengths": 0.008, "birefringence_at_589_nm": 0.012, "abbe_number": null, "onset_of_direct_absorption_at_1_per_μm_eV": 2.75, "onset_above_band_gap_eV": 0.08, "onset_of_direct_absorption_at_10_per_μm_eV": 4.31, "direct_absorption_at_589_nm_per_μm": 0, "efficiency_of_an_ideal_solar_cell_0.5_μm_thick_by_direct_absorption_percent": 7.9}, "structure": {"cell": {"a": 4.566, "c": 31.992}, "sites": [["Na", "2a", 0, 0, 0], ["Na", "4e", 0, 0, 0.2014], ["Na", "4e", 0, 0, 0.4133], ["At", "4e", 0, 0, 0.0971], ["At", "4e", 0, 0, 0.3039], ["Cl", "2b", 0, 0, 0.5]], "relaxed_in": "r²SCAN+rVV10", "starting_structure": "a guess, made by putting other elements into another crystal's structure, with its cell estimated from like compounds, by learned potentials and a fit to DFT's volumes"}, "ground_state": {"method": "r²SCAN+rVV10", "program": "dft", "energy_above_hull_meV_per_atom": 39, "magnetic_order": "none"}, "notes_on_the_results": {"notes": ["Every transition is moved up by 0.20 eV, which without the coupling would make the least direct gap 3.55 eV, as in HSE06. The coupling narrows r²SCAN's least direct gap by 0.88 eV, to 2.47 eV, which the shift makes 2.67 eV. It narrows r²SCAN's band gap by 0.88 eV, and the same change turns the 3.55 eV in HSE06 into 2.67 eV.", "Some polarisation reaches 1 per μm at 2.71 eV, and at 2.84 eV all of them do, a spread of 0.13 eV. By axis, it is first reached at 2.71 eV across c and 2.84 eV along c.", "Up to 10 eV, the mean ε₂, smoothed by 0.1 eV, has peaks of 6.3 at 6.2 eV and 5.2 at 7.1 eV.", "The mean index rises by 0.0993 from 656 to 486 nm, for an Abbe number of 10.5, which doesn't count, since the crystal absorbs at or near those wavelengths.", "Sunlight (AM1.5G) offers 4.3 mA/cm² above the band gap of 2.67 eV, of which a film 500 nm thick on a mirror, with no reflection at its front, absorbs 3.6. With only the radiative loss of a perfect absorber with that gap, a film's efficiency would be 7.9%.", "Without the coupling, by the same functional and shift, absorption would reach 1 per μm at 3.58 eV, which is 0.03 eV above its band gap of 3.55 eV; the spread between polarisations would be 0.14 eV; the index at 589 nm would be 1.98; the Abbe number would be 18.6; a film's efficiency would be 0.9%."]}, "run_times": {"this_property": ["r²SCAN single point, 2 runs (10 atoms): 8 s (25 k-points) and 24 s (128 k-points) on 4 vCPUs (Intel Xeon).", "r²SCAN single point with band energies, 4 runs (10 atoms, 25 k-points): from 11 s (bands at 4 k-points) to 32 s (bands at 49 k-points) on 4 vCPUs (Intel Xeon), summing to 68 s.", "HSE06 single point with band energies (10 atoms, 25 k-points, bands at 2 k-points): 12 s on 16 vCPUs (AMD EPYC).", "r²SCAN+SOC single point with band energies (10 atoms, 25 k-points, with a search for the band edges over many further k-points): 3.8 min on 16 vCPUs (Intel Xeon).", "r²SCAN+SOC single point with independent-particle optics (10 atoms, 49 k-points, 3,136-point k-mesh for the optics, 116 empty bands): 36 min on 32 vCPUs (Intel Xeon).", "r²SCAN single point with independent-particle optics (10 atoms, 49 k-points, 3,136-point k-mesh for the optics, 58 empty bands): 3.9 min on 16 vCPUs (Intel Xeon).", "r²SCAN single point with independent-particle optics (10 atoms, 49 k-points, 58 empty bands, k·p interpolation between the k-points): 1.8 min on 4 vCPUs (Intel Xeon).", "Together these used 22 vCPU-hours."]}}